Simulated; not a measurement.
{"material": "amorphous SiO₂/largely crystalline HfO₂ with an oxide layer of 50% Ba and 50% Mg, at 10.9×10¹⁴ cations/cm²", "family": "thinner and thicker dipole layers between amorphous silica and largely crystalline hafnia", "design": {"dopant": "Ba", "codopant": "Mg", "share": 50, "cations": 12}, "added_cations_1e14_per_cm2": {"Ba": 5.44, "Mg": 5.44}, "method": "Learned potentials made this structure. NEP89 quenched the two films, and PET-MAD relaxed them, and then, with every mass set to 25 u, melted the middle of the stack at 5000 K, held it at 3200 K for 4.5 ps, cooled it to 1400 K in 9 ps and then to 100 K, and relaxed it. r²SCAN at 500 eV (PAW, Γ point, dipole correction) then relaxed it for up to 12 steps, towards 0.12 eV/Å. Atoms tagged 0 stayed where the potentials put them, and those tagged 2 moved as one body. The undoped stacks' and crystalline oxides' values were calculated beforehand in the DFT code, with the same PAW files. A threshold shift is the vacuum step of a blank, which is the same stack with a layer of HfO₂, less this stack's. The blank's layer has as many cations as this one. What HSE06 adds to the blank is taken from a blank with eight. No cell was tested for whether bonds still join the silica to the hafnia.", "check_against_measurements": "At this dose the method failed its check. With La, Al and Y, mean shifts from the blank were 0.37 V off, where predicting no shift gives 0.29, though the three came out in the measured order. From the stack with no layer, which wasn't the check's zero, they were 0.20 V off. The measured values were interpolated or scaled from other doses, and the other elements and quantities are unchecked at this one. No measured shift was compared for Ba. Measured with Mg alone, in other stacks: −0.2 V (Ritzenthaler et al., ICICDT 2015) and −0.5 V (Sato et al., VLSI Symposium 2008), both at unknown doses.", "limits": "There is no silicon channel, gate metal or fixed charge, and the layer was put at the interface by hand. The potentials have no explicit long-range electrostatics. PET-MAD's energies favour large dipoles more than r²SCAN's do, so it probably exaggerates differences between layers. The slab's free faces can set its gap. The melt's height is fixed by an assumed volume for each oxide, which the added thickness mostly repeats.", "note": "This is one small glass. Its step scatters from glass to glass by 0.6 to 1.2 V, depending on the layer, so only the mean of many is a prediction. A state's shares are as the DFT code divides it among the atoms, and another division would give other shares.", "zero_of_the_shifts": "The blank only adds HfO₂ to HfO₂, which should shift nothing, yet its vacuum step lies 0.41 ± 0.05 V from that of the stack with no layer, for an unknown cause. So the zero of these shifts is unsure by about that much, and those from the blank were mostly more negative than the measured ones.", "threshold_shift_of_all_cells_V": {"mean": -1.386, "standard_error": 0.094, "cells": 127, "mean_from_the_stack_with_no_layer": -0.976}, "r2SCAN": {"vacuum_step_hafnia_less_silica_eV": 1.096, "slab_gap_eV": 3.11, "highest_filled_state_shares": {"O": 0.95, "Si": 0.0, "Hf": 0.05, "Mg": 0.0, "Ba": 0.0}, "lowest_empty_state_shares": {"O": 0.64, "Si": 0.35, "Hf": 0.0, "Mg": 0.0, "Ba": 0.01}, "threshold_shift_V": -1.841, "largest_force_left_eV_per_angstrom": 0.065, "dopants": {"Ba": {"effective_coordination_number": 5.46, "oxygen_bond_angstrom": 2.704, "share_of_its_oxygens_on_Si": 0.47, "share_of_its_oxygens_on_Hf": 0.53}, "Mg": {"effective_coordination_number": 3.92, "oxygen_bond_angstrom": 1.976, "share_of_its_oxygens_on_Si": 0.35, "share_of_its_oxygens_on_Hf": 0.6}}, "Si_O_Si_bridges": 43, "oxygens_on_one_Si": 10, "O_O_bonds": 0}, "structure_from_the_learned_potentials": {"cell_angstrom": [10.5, 10.5, 30.0], "elements": "O O O Si O Si O Si O O O Si Si O Si O Si O O Si O O O Si Si O O O Si Si O Si O Si O Si O Si O Si O O Si O Si O O O O Si O O O O O O O O O O Si O Si O Si O O O O O Si O Hf Hf O Hf O O O O O O Hf O Hf Hf O Hf O Hf O O O O O Hf Hf Hf O O Hf O Hf O O O O Hf Hf O O O Hf O O O Hf O O Hf O O O Hf O O O O O O Hf O Hf O O O Hf O O Hf O O Hf O O O O Mg O Ba O O O O Mg Ba O Ba Mg Ba Ba Mg O O Mg O Mg Ba", "tags": "111010011010001111101001000000111001010101100100101101010011110010001110222112122122121111221112111212121121212122121122212221212111212212121221111111111111111111111111", "positions_angstrom": [[2.555, 5.771, 9.881], [5.997, 8.707, 14.215], [4.799, 0.196, 9.844], [3.048, 6.274, 8.459], [5.775, 5.888, 10.051], [3.704, 4.766, 5.994], [3.866, 1.414, 7.504], [4.818, 8.257, 13.245], [8.596, 7.944, 11.257], [5.513, 8.206, 5.379], [8.89, 4.349, 13.607], [8.765, 9.824, 6.312], [5.03, 0.634, 8.321], [2.208, 0.648, 5.555], [0.862, 9.919, 11.942], [4.814, 9.362, 11.99], [5.641, 7.174, 9.04], [7.251, 10.236, 11.104], [8.498, 1.651, 9.82], [8.962, 6.721, 6.503], [4.157, 4.491, 11.574], [8.94, 5.704, 7.783], [10.147, 10.12, 5.467], [2.636, 4.625, 11.069], [7.987, 1.631, 8.298], [7.657, 6.452, 5.532], [0.04, 3.918, 8.94], [5.44, 9.821, 7.43], [5.764, 9.775, 5.822], [8.961, 4.293, 8.579], [3.384, 8.074, 13.968], [5.739, 9.692, 10.737], [0.595, 1.473, 8.978], [3.611, 1.467, 5.904], [2.461, 5.691, 5.391], [5.433, 5.51, 11.637], [8.666, 0.412, 7.502], [8.632, 2.823, 10.921], [1.766, 6.825, 7.638], [0.569, 10.353, 9.061], [6.324, 6.992, 7.576], [8.288, 4.239, 10.071], [1.344, 1.442, 14.333], [6.371, 1.542, 8.371], [6.106, 6.777, 5.971], [9.72, 10.28, 11.953], [8.414, 3.063, 7.649], [5.112, 5.533, 5.568], [1.47, 10.079, 10.384], [1.471, 6.856, 6.029], [6.189, 8.448, 9.803], [9.652, 9.581, 9.484], [4.819, 0.511, 5.227], [2.618, 1.143, 15.282], [8.879, 8.308, 6.908], [6.561, 4.803, 12.551], [3.632, 4.993, 7.614], [3.628, 3.132, 5.581], [1.597, 5.276, 12.089], [10.239, 2.823, 11.245], [8.72, 9.485, 10.908], [5.062, 6.859, 12.396], [1.202, 9.896, 5.974], [1.726, 8.403, 5.494], [7.466, 3.674, 13.376], [1.096, 9.805, 7.578], [4.09, 7.516, 8.657], [7.354, 10.024, 5.495], [7.701, 2.528, 12.173], [2.17, 3.216, 10.387], [0.7, 2.787, 9.907], [10.402, 6.494, 5.761], [4.152, 9.413, 24.339], [9.408, 9.408, 24.351], [5.298, 0.66, 24.773], [7.885, 7.955, 17.232], [1.758, 4.32, 21.042], [0.372, 2.408, 22.954], [9.957, 9.577, 19.278], [5.624, 5.912, 22.954], [5.294, 4.163, 24.768], [9.656, 7.073, 17.987], [4.148, 5.91, 24.338], [8.154, 2.408, 22.768], [3.013, 9.426, 20.455], [1.489, 0.66, 23.236], [4.55, 2.733, 16.68], [5.738, 7.441, 19.438], [9.324, 0.996, 20.679], [8.273, 5.885, 20.715], [0.375, 9.41, 22.956], [8.149, 5.912, 22.767], [9.447, 7.574, 20.825], [7.952, 6.216, 16.206], [0.445, 6.288, 14.226], [1.484, 7.659, 23.232], [6.559, 2.485, 16.706], [0.936, 4.001, 19.045], [1.661, 7.67, 21.116], [2.858, 0.665, 24.711], [0.388, 7.826, 19.399], [0.051, 7.654, 24.766], [2.889, 6.054, 20.588], [5.294, 7.66, 24.769], [8.612, 8.875, 15.75], [5.753, 7.909, 17.504], [8.112, 0.66, 24.729], [4.358, 4.566, 17.554], [4.149, 2.41, 24.341], [2.012, 8.951, 18.796], [2.897, 5.907, 22.749], [6.859, 0.644, 21.122], [1.485, 4.158, 23.234], [2.903, 9.421, 22.751], [2.909, 3.717, 18.665], [5.629, 9.413, 22.959], [7.88, 2.339, 20.561], [7.048, 4.174, 21.157], [2.854, 4.161, 24.707], [9.406, 2.406, 24.351], [0.369, 5.907, 22.951], [4.174, 7.76, 20.702], [8.109, 7.661, 24.724], [6.74, 4.161, 23.25], [0.051, 4.157, 24.768], [4.451, 10.359, 19.475], [2.902, 2.408, 22.75], [6.786, 2.108, 18.91], [2.855, 7.662, 24.701], [1.875, 0.536, 21.019], [8.472, 9.54, 20.66], [7.301, 9.127, 19.087], [9.403, 5.906, 24.35], [9.314, 4.388, 19.681], [8.108, 4.159, 24.724], [8.158, 9.418, 22.768], [8.496, 4.922, 17.573], [0.055, 0.657, 24.771], [6.912, 7.54, 21.158], [6.744, 0.661, 23.253], [1.572, 6.09, 19.05], [5.628, 2.41, 22.96], [6.739, 7.661, 23.251], [6.757, 2.883, 14.585], [6.394, 4.406, 17.464], [10.407, 1.324, 15.071], [8.502, 3.034, 16.815], [3.151, 3.1, 15.341], [4.529, 5.728, 19.334], [7.973, 0.271, 14.34], [1.463, 0.492, 12.969], [6.397, 0.494, 16.732], [1.591, 3.053, 14.033], [3.306, 5.025, 15.998], [10.322, 2.457, 16.685], [1.36, 6.673, 16.381], [0.562, 2.142, 18.479], [0.055, 6.868, 10.217], [0.356, 4.471, 13.536], [8.429, 7.014, 13.838], [4.191, 9.752, 16.195], [6.223, 0.222, 18.737], [7.387, 6.248, 18.964], [1.003, 8.352, 12.164], [0.458, 0.686, 19.675], [0.098, 4.483, 17.227], [1.894, 7.033, 13.202], [4.05, 2.283, 20.476]]}, "structure_after_r2SCAN": {"cell_angstrom": [10.5, 10.5, 30.0], "elements": "O O O Si O Si O Si O O O Si Si O Si O Si O O Si O O O Si Si O O O Si Si O Si O Si O Si O Si O Si O O Si O Si O O O O Si O O O O O O O O O O Si O Si O Si O O O O O Si O Hf Hf O Hf O O O O O O Hf O Hf Hf O Hf O Hf O O O O O Hf Hf Hf O O Hf O Hf O O O O Hf Hf O O O Hf O O O Hf O O Hf O O O Hf O O O O O O Hf O Hf O O O Hf O O Hf O O Hf O O O O Mg O Ba O O O O Mg Ba O Ba Mg Ba Ba Mg O O Mg O Mg Ba", "tags": "111010011010001111101001000000111001010101100100101101010011110010001110222112122122121111221112111212121121212122121122212221212111212212121221111111111111111111111111", "positions_angstrom": [[2.57, 5.767, 9.88], [6.132, 8.689, 14.179], [4.809, 0.199, 9.844], [3.048, 6.274, 8.459], [5.819, 5.904, 10.046], [3.704, 4.766, 5.994], [3.866, 1.414, 7.504], [4.903, 8.271, 13.264], [8.621, 7.97, 11.265], [5.513, 8.206, 5.379], [8.996, 4.378, 13.48], [8.765, 9.824, 6.312], [5.03, 0.634, 8.321], [2.208, 0.648, 5.555], [0.927, 9.924, 11.939], [4.868, 9.373, 12.004], [5.647, 7.187, 9.047], [7.292, 10.254, 11.071], [8.519, 1.655, 9.808], [8.962, 6.721, 6.503], [4.214, 4.493, 11.539], [8.94, 5.704, 7.783], [10.147, 10.12, 5.467], [2.683, 4.619, 11.069], [7.987, 1.631, 8.298], [7.657, 6.452, 5.532], [0.04, 3.918, 8.94], [5.44, 9.821, 7.43], [5.764, 9.775, 5.822], [8.961, 4.293, 8.579], [3.479, 8.106, 14.002], [5.773, 9.709, 10.743], [0.643, 1.473, 8.952], [3.611, 1.467, 5.904], [2.461, 5.691, 5.391], [5.484, 5.521, 11.64], [8.666, 0.412, 7.502], [8.672, 2.818, 10.92], [1.766, 6.825, 7.638], [0.594, 10.351, 9.068], [6.324, 6.992, 7.576], [8.314, 4.239, 10.079], [1.488, 1.436, 14.324], [6.371, 1.542, 8.371], [6.106, 6.777, 5.971], [9.784, 10.291, 11.939], [8.414, 3.063, 7.649], [5.112, 5.533, 5.568], [1.513, 10.083, 10.372], [1.471, 6.856, 6.029], [6.201, 8.475, 9.779], [9.675, 9.599, 9.478], [4.819, 0.511, 5.227], [2.784, 1.132, 15.236], [8.879, 8.308, 6.908], [6.619, 4.812, 12.536], [3.632, 4.993, 7.614], [3.628, 3.132, 5.581], [1.659, 5.264, 12.105], [10.28, 2.793, 11.221], [8.763, 9.508, 10.91], [5.086, 6.868, 12.383], [1.202, 9.896, 5.974], [1.726, 8.403, 5.494], [7.556, 3.693, 13.353], [1.096, 9.805, 7.578], [4.09, 7.516, 8.657], [7.354, 10.024, 5.495], [7.741, 2.522, 12.165], [2.205, 3.226, 10.358], [0.733, 2.785, 9.887], [10.402, 6.494, 5.761], [4.374, 9.424, 24.325], [9.63, 9.419, 24.337], [5.52, 0.671, 24.759], [8.084, 7.981, 17.26], [1.982, 4.321, 21.002], [0.594, 2.419, 22.94], [10.156, 9.581, 19.266], [5.846, 5.923, 22.94], [5.516, 4.174, 24.754], [9.852, 7.076, 17.981], [4.37, 5.921, 24.324], [8.376, 2.419, 22.754], [3.219, 9.446, 20.427], [1.711, 0.671, 23.222], [4.733, 2.73, 16.665], [5.934, 7.427, 19.427], [9.536, 0.999, 20.678], [8.472, 5.893, 20.711], [0.597, 9.421, 22.942], [8.371, 5.923, 22.753], [9.656, 7.577, 20.816], [8.127, 6.242, 16.218], [0.551, 6.324, 14.253], [1.706, 7.67, 23.218], [6.747, 2.505, 16.748], [1.134, 4.016, 19.022], [1.873, 7.69, 21.095], [3.08, 0.676, 24.697], [0.585, 7.833, 19.402], [0.273, 7.666, 24.752], [3.088, 6.07, 20.578], [5.516, 7.672, 24.755], [8.787, 8.891, 15.753], [5.939, 7.907, 17.495], [8.334, 0.672, 24.715], [4.54, 4.575, 17.521], [4.371, 2.421, 24.326], [2.22, 8.955, 18.767], [3.119, 5.918, 22.735], [7.071, 0.648, 21.084], [1.707, 4.169, 23.219], [3.125, 9.432, 22.737], [3.088, 3.706, 18.601], [5.851, 9.424, 22.945], [8.107, 2.348, 20.563], [7.265, 4.183, 21.14], [3.076, 4.172, 24.693], [9.628, 2.417, 24.336], [0.591, 5.918, 22.936], [4.375, 7.774, 20.664], [8.331, 7.672, 24.71], [6.962, 4.172, 23.236], [0.273, 4.168, 24.754], [4.634, 10.391, 19.423], [3.124, 2.419, 22.736], [7.018, 2.129, 18.891], [3.077, 7.673, 24.687], [2.095, 0.555, 20.983], [8.674, 9.542, 20.66], [7.502, 9.13, 19.079], [9.625, 5.917, 24.336], [9.525, 4.41, 19.661], [8.33, 4.17, 24.71], [8.38, 9.429, 22.754], [8.695, 4.942, 17.571], [0.277, 0.668, 24.757], [7.12, 7.549, 21.136], [6.966, 0.672, 23.239], [1.77, 6.1, 19.03], [5.85, 2.421, 22.946], [6.961, 7.672, 23.237], [6.893, 2.927, 14.59], [6.572, 4.423, 17.467], [10.566, 1.298, 15.079], [8.683, 3.07, 16.746], [3.305, 3.09, 15.348], [4.711, 5.718, 19.314], [8.093, 0.299, 14.401], [1.557, 0.498, 12.941], [6.601, 0.502, 16.734], [1.718, 3.053, 14.034], [3.488, 5.033, 15.957], [10.488, 2.463, 16.685], [1.57, 6.713, 16.4], [0.729, 2.156, 18.464], [0.035, 6.757, 10.385], [0.464, 4.493, 13.632], [8.516, 7.051, 13.889], [4.34, 9.793, 16.332], [6.443, 0.244, 18.773], [7.59, 6.25, 18.952], [1.063, 8.353, 12.159], [0.659, 0.694, 19.656], [0.295, 4.499, 17.192], [1.993, 7.072, 13.234], [4.244, 2.33, 20.466]]}, "run_times": ["melt and quench of 2 cells with the learned potential PET-MAD, 64 runs (168 atoms): 2,081 to 5,093 s each on 4 vCPUs (AMD EPYC, Intel Xeon).", "r²SCAN relaxation, 127 runs (168 atoms): 87 to 958 s each on 16 vCPUs (AMD EPYC, Intel Xeon).", "HSE06 single point, 4 runs (168 atoms): 447 to 773 s each on 16 vCPUs (AMD EPYC, Intel Xeon)."]}